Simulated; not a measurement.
{"material": "amorphous Y₀.₈Ti₀.₂O₁.₆ on 4H-SiC", "family": "amorphous insulators on GaN and silicon carbide", "design": {"channel": "4H-SiC", "host": "Y", "guest": "Ti", "share": 0.2, "nitrogen": 0}, "what": "one periodic stack of amorphous Y₀.₈Ti₀.₂O₁.₆ and 4H-SiC(0001), with two interfaces", "formula": "Ti7Y28C120H24O68Si120", "method": "Quenched from the melt with the learned potential PET-MAD, and partly relaxed in r²SCAN with the channel's inner planes held. The barriers use this stack's line-up, HSE06 edges for the channel, and dielectric-dependent PBE0 edges for the vibrating glass. The channel is two mirrored halves, whose backs are capped with hydrogen and face each other across a gap.", "check_against_measurements": {"summary": "Barriers for holes were compared with 18 photoemission values from three groups, mostly of simple oxides on GaN. A change of insulator within one group's values was 0.63 eV off, against 1.03 eV for predicting no change, but among the metal oxides alone it was hardly better than predicting no change. Barriers for electrons failed the same check (1.6 eV off, no better than no change), and oxynitrides, the interface's own dipole and the other properties are unchecked.", "properties": {"barrier for holes": {"bar": "missed, with an error in a change of 0.63 eV, where 0.5 was allowed and predicting no change gives 1.03", "least_change_taken_as_resolved": "0.65 eV"}}, "failed": {"barrier for electrons": "an error in a change of 1.63 eV, against a bar of 0.50 and 1.60 for predicting no change"}}, "known_limit": "Against 12 measured cases on GaN and SiC, ten of this method's conduction edges were within about 0.8 eV, as often high as low. MgO's was about 3 eV too low, and that of an oxide of Al and Ti 1.5 eV too high. So a change in the barrier for electrons between insulators was no better than predicting none.", "caveats": ["By our own rule, a cell is partly crystallised if its cations' strongest Bragg peak is over half a perfect crystal's. Glassy ones have 0.15 to 0.4 of it, and some lie between.", "The hybrid's gaps of these glasses can miss those of real films by about 2 eV either way. Silica's is 9.9 eV against a measured 8.9 (Afanas'ev and Stesmans, 2000), and MgO's barriers on GaN are 2.3 eV for holes and 0.1 for electrons, against a measured 1.2 and 2.8 (Supardan and colleagues, 2019)."], "quench_ps": 13.8, "partly_crystallised": false, "strongest_bragg_peak_of_the_cations": 0.274, "barriers_ev": {"electrons": 0.121, "holes": 2.25}, "r2scan_gap_at_one_k_point_ev": 1.22, "largest_force_left_ev_angstrom": 0.114, "structure_from_learned_potential": {"lattice_angstrom": [[9.228, 5.328, 0.0], [-9.228, 5.328, 0.0], [0.0, 0.0, 44.955]], "sites_fractional": [["Si", 0.0002, 0.5006, 0.6012], ["Si", 0.1594, 0.8308, 0.6111], ["Si", 0.999, 0.0011, 0.6118], ["Si", 0.1658, 0.3318, 0.6093], ["Si", 0.3371, 0.6738, 0.6085], ["Si", 0.3329, 0.1647, 0.6125], ["Si", 0.4975, 0.5004, 0.6113], ["Si", 0.661, 0.8338, 0.6101], ["Si", 0.4993, 0.0013, 0.6069], ["Si", 0.6697, 0.3394, 0.6111], ["Si", 0.829, 0.6742, 0.6105], ["Si", 0.8269, 0.1679, 0.6108], ["C", 0.1667, 0.6688, 0.5955], ["C", 0.3281, 0.997, 0.5962], ["C", 0.1667, 0.1659, 0.5966], ["C", 0.3309, 0.5016, 0.5959], ["C", 0.5, 0.8356, 0.5936], ["C", 0.5, 0.3336, 0.5973], ["C", 0.6626, 0.6675, 0.5958], ["C", 0.8318, 0.0023, 0.5971], ["C", 0.6664, 0.1722, 0.5951], ["C", 0.8345, 0.5062, 0.5962], ["C", 0.9974, 0.8353, 0.5959], ["C", 0.9974, 0.3314, 0.5955], ["Si", 0.1674, 0.668, 0.5528], ["Si", 0.3316, 0.9998, 0.5541], ["Si", 0.1671, 0.1661, 0.5543], ["Si", 0.3336, 0.5002, 0.5539], ["Si", 0.5006, 0.8335, 0.5528], ["Si", 0.4994, 0.3327, 0.5547], ["Si", 0.6659, 0.6671, 0.554], ["Si", 0.833, 0.0001, 0.5545], ["Si", 0.6665, 0.1676, 0.5535], ["Si", 0.8327, 0.5011, 0.5531], ["Si", 0.9996, 0.8345, 0.5541], ["Si", 0.9994, 0.332, 0.5528], ["C", 0.1667, 0.5, 0.5397], ["C", 0.3333, 0.8333, 0.5397], ["C", 0.1667, 1.0, 0.5397], ["C", 0.3333, 0.3333, 0.5397], ["C", 0.5, 0.6667, 0.5397], ["C", 0.5, 0.1667, 0.5397], ["C", 0.6667, 0.5, 0.5397], ["C", 0.8333, 0.8333, 0.5397], ["C", 0.6667, 1.0, 0.5397], ["C", 0.8333, 0.3333, 0.5397], ["C", 0.0, 0.6667, 0.5397], ["C", 0.0, 0.1667, 0.5397], ["Si", 0.1667, 0.5, 0.4976], ["Si", 0.3333, 0.8333, 0.4976], ["Si", 0.1667, 1.0, 0.4976], ["Si", 0.3333, 0.3333, 0.4976], ["Si", 0.5, 0.6667, 0.4976], ["Si", 0.5, 0.1667, 0.4976], ["Si", 0.6667, 0.5, 0.4976], ["Si", 0.8333, 0.8333, 0.4976], ["Si", 0.6667, 1.0, 0.4976], ["Si", 0.8333, 0.3333, 0.4976], ["Si", 0.0, 0.6667, 0.4976], ["Si", 0.0, 0.1667, 0.4976], ["C", 0.1667, 0.6667, 0.4835], ["C", 0.3333, 0.0, 0.4835], ["C", 0.1667, 0.1667, 0.4835], ["C", 0.3333, 0.5, 0.4835], ["C", 0.5, 0.8333, 0.4835], ["C", 0.5, 0.3333, 0.4835], ["C", 0.6667, 0.6667, 0.4835], ["C", 0.8333, 0.0, 0.4835], ["C", 0.6667, 0.1667, 0.4835], ["C", 0.8333, 0.5, 0.4835], ["C", 0.0, 0.8333, 0.4835], ["C", 0.0, 0.3333, 0.4835], ["Si", 0.1667, 0.6667, 0.4416], ["Si", 0.3333, 0.0, 0.4416], ["Si", 0.1667, 0.1667, 0.4416], ["Si", 0.3333, 0.5, 0.4416], ["Si", 0.5, 0.8333, 0.4416], ["Si", 0.5, 0.3333, 0.4416], ["Si", 0.6667, 0.6667, 0.4416], ["Si", 0.8333, 0.0, 0.4416], ["Si", 0.6667, 0.1667, 0.4416], ["Si", 0.8333, 0.5, 0.4416], ["Si", 0.0, 0.8333, 0.4416], ["Si", 0.0, 0.3333, 0.4416], ["C", 1.0, 0.5, 0.4277], ["C", 0.1667, 0.8333, 0.4277], ["C", 0.0, 0.0, 0.4277], ["C", 0.1667, 0.3333, 0.4277], ["C", 0.3333, 0.6667, 0.4277], ["C", 0.3333, 0.1667, 0.4277], ["C", 0.5, 0.5, 0.4277], ["C", 0.6667, 0.8333, 0.4277], ["C", 0.5, 1.0, 0.4277], ["C", 0.6667, 0.3333, 0.4277], ["C", 0.8333, 0.6667, 0.4277], ["C", 0.8333, 0.1667, 0.4277], ["Si", 1.0, 0.5, 0.3856], ["Si", 0.1667, 0.8333, 0.3856], ["Si", 0.0, 0.0, 0.3856], ["Si", 0.1667, 0.3333, 0.3856], ["Si", 0.3333, 0.6667, 0.3856], ["Si", 0.3333, 0.1667, 0.3856], ["Si", 0.5, 0.5, 0.3856], ["Si", 0.6667, 0.8333, 0.3856], ["Si", 0.5, 1.0, 0.3856], ["Si", 0.6667, 0.3333, 0.3856], ["Si", 0.8333, 0.6667, 0.3856], ["Si", 0.8333, 0.1667, 0.3856], ["C", 0.1667, 0.6667, 0.3715], ["C", 0.3333, 0.0, 0.3715], ["C", 0.1667, 0.1667, 0.3715], ["C", 0.3333, 0.5, 0.3715], ["C", 0.5, 0.8333, 0.3715], ["C", 0.5, 0.3333, 0.3715], ["C", 0.6667, 0.6667, 0.3715], ["C", 0.8333, 0.0, 0.3715], ["C", 0.6667, 0.1667, 0.3715], ["C", 0.8333, 0.5, 0.3715], ["C", 0.0, 0.8333, 0.3715], ["C", 0.0, 0.3333, 0.3715], ["H", 0.1667, 0.6667, 0.3477], ["H", 0.3333, 0.0, 0.3477], ["H", 0.1667, 0.1667, 0.3477], ["H", 0.3333, 0.5, 0.3477], ["H", 0.5, 0.8333, 0.3477], ["H", 0.5, 0.3333, 0.3477], ["H", 0.6667, 0.6667, 0.3477], ["H", 0.8333, 0.0, 0.3477], ["H", 0.6667, 0.1667, 0.3477], ["H", 0.8333, 0.5, 0.3477], ["H", 0.0, 0.8333, 0.3477], ["H", 0.0, 0.3333, 0.3477], ["Si", 0.0043, 0.5004, 0.9993], ["Si", 0.163, 0.8389, 0.999], ["Si", 0.0029, 0.0116, 0.9995], ["Si", 0.1765, 0.3383, 0.9999], ["Si", 0.3436, 0.6705, 0.9992], ["Si", 0.3326, 0.167, 0.9987], ["Si", 0.5058, 0.5024, 0.9991], ["Si", 0.6748, 0.8352, 0.9991], ["Si", 0.5002, 0.0008, 0.9998], ["Si", 0.6638, 0.3305, 0.999], ["Si", 0.8341, 0.6659, 0.0003], ["Si", 0.8291, 0.1649, 0.0008], ["C", 0.1708, 0.6703, 0.0119], ["C", 0.3328, 0.0002, 0.0132], ["C", 0.1704, 0.1704, 0.0144], ["C", 0.3404, 0.5049, 0.0139], ["C", 0.506, 0.8365, 0.0132], ["C", 0.5011, 0.334, 0.0133], ["C", 0.6695, 0.6671, 0.0142], ["C", 0.8343, 0.0029, 0.0144], ["C", 0.6651, 0.1677, 0.0143], ["C", 0.8349, 0.4978, 0.0129], ["C", 0.9981, 0.8375, 0.0135], ["C", 0.002, 0.3332, 0.0129], ["Si", 0.1676, 0.6674, 0.0552], ["Si", 0.333, 1.0, 0.0555], ["Si", 0.1674, 0.1672, 0.0559], ["Si", 0.3349, 0.501, 0.0558], ["Si", 0.5011, 0.8338, 0.0556], ["Si", 0.5001, 0.3335, 0.0555], ["Si", 0.667, 0.6667, 0.0559], ["Si", 0.8334, 0.0003, 0.0561], ["Si", 0.6661, 0.1669, 0.0561], ["Si", 0.8333, 0.4992, 0.0556], ["Si", 0.9996, 0.8344, 0.0557], ["Si", 0.0003, 0.3332, 0.0556], ["C", 0.1667, 0.5, 0.0699], ["C", 0.3333, 0.8333, 0.0699], ["C", 0.1667, 1.0, 0.0699], ["C", 0.3333, 0.3333, 0.0699], ["C", 0.5, 0.6667, 0.0699], ["C", 0.5, 0.1667, 0.0699], ["C", 0.6667, 0.5, 0.0699], ["C", 0.8333, 0.8333, 0.0699], ["C", 0.6667, 1.0, 0.0699], ["C", 0.8333, 0.3333, 0.0699], ["C", 0.0, 0.6667, 0.0699], ["C", 0.0, 0.1667, 0.0699], ["Si", 0.1667, 0.5, 0.112], ["Si", 0.3333, 0.8333, 0.112], ["Si", 0.1667, 1.0, 0.112], ["Si", 0.3333, 0.3333, 0.112], ["Si", 0.5, 0.6667, 0.112], ["Si", 0.5, 0.1667, 0.112], ["Si", 0.6667, 0.5, 0.112], ["Si", 0.8333, 0.8333, 0.112], ["Si", 0.6667, 1.0, 0.112], ["Si", 0.8333, 0.3333, 0.112], ["Si", 0.0, 0.6667, 0.112], ["Si", 0.0, 0.1667, 0.112], ["C", 0.1667, 0.6667, 0.126], ["C", 0.3333, 0.0, 0.126], ["C", 0.1667, 0.1667, 0.126], ["C", 0.3333, 0.5, 0.126], ["C", 0.5, 0.8333, 0.126], ["C", 0.5, 0.3333, 0.126], ["C", 0.6667, 0.6667, 0.126], ["C", 0.8333, 0.0, 0.126], ["C", 0.6667, 0.1667, 0.126], ["C", 0.8333, 0.5, 0.126], ["C", 0.0, 0.8333, 0.126], ["C", 0.0, 0.3333, 0.126], ["Si", 0.1667, 0.6667, 0.168], ["Si", 0.3333, 0.0, 0.168], ["Si", 0.1667, 0.1667, 0.168], ["Si", 0.3333, 0.5, 0.168], ["Si", 0.5, 0.8333, 0.168], ["Si", 0.5, 0.3333, 0.168], ["Si", 0.6667, 0.6667, 0.168], ["Si", 0.8333, 0.0, 0.168], ["Si", 0.6667, 0.1667, 0.168], ["Si", 0.8333, 0.5, 0.168], ["Si", 0.0, 0.8333, 0.168], ["Si", 0.0, 0.3333, 0.168], ["C", 1.0, 0.5, 0.1819], ["C", 0.1667, 0.8333, 0.1819], ["C", 0.0, 0.0, 0.1819], ["C", 0.1667, 0.3333, 0.1819], ["C", 0.3333, 0.6667, 0.1819], ["C", 0.3333, 0.1667, 0.1819], ["C", 0.5, 0.5, 0.1819], ["C", 0.6667, 0.8333, 0.1819], ["C", 0.5, 1.0, 0.1819], ["C", 0.6667, 0.3333, 0.1819], ["C", 0.8333, 0.6667, 0.1819], ["C", 0.8333, 0.1667, 0.1819], ["Si", 1.0, 0.5, 0.224], ["Si", 0.1667, 0.8333, 0.224], ["Si", 0.0, 0.0, 0.224], ["Si", 0.1667, 0.3333, 0.224], ["Si", 0.3333, 0.6667, 0.224], ["Si", 0.3333, 0.1667, 0.224], ["Si", 0.5, 0.5, 0.224], ["Si", 0.6667, 0.8333, 0.224], ["Si", 0.5, 1.0, 0.224], ["Si", 0.6667, 0.3333, 0.224], ["Si", 0.8333, 0.6667, 0.224], ["Si", 0.8333, 0.1667, 0.224], ["C", 0.1667, 0.6667, 0.2381], ["C", 0.3333, 0.0, 0.2381], ["C", 0.1667, 0.1667, 0.2381], ["C", 0.3333, 0.5, 0.2381], ["C", 0.5, 0.8333, 0.2381], ["C", 0.5, 0.3333, 0.2381], ["C", 0.6667, 0.6667, 0.2381], ["C", 0.8333, 0.0, 0.2381], ["C", 0.6667, 0.1667, 0.2381], ["C", 0.8333, 0.5, 0.2381], ["C", 0.0, 0.8333, 0.2381], ["C", 0.0, 0.3333, 0.2381], ["H", 0.1667, 0.6667, 0.2619], ["H", 0.3333, 0.0, 0.2619], ["H", 0.1667, 0.1667, 0.2619], ["H", 0.3333, 0.5, 0.2619], ["H", 0.5, 0.8333, 0.2619], ["H", 0.5, 0.3333, 0.2619], ["H", 0.6667, 0.6667, 0.2619], ["H", 0.8333, 0.0, 0.2619], ["H", 0.6667, 0.1667, 0.2619], ["H", 0.8333, 0.5, 0.2619], ["H", 0.0, 0.8333, 0.2619], ["H", 0.0, 0.3333, 0.2619], ["O", 0.9014, 0.9058, 0.7817], ["Y", 0.2981, 0.2942, 0.7409], ["Y", 0.4616, 0.3202, 0.9313], ["O", 0.7419, 0.7477, 0.9058], ["Y", 0.9907, 0.2451, 0.6815], ["Ti", 0.4869, 0.9582, 0.885], ["O", 0.691, 0.828, 0.9633], ["Ti", 0.7531, 0.3363, 0.7444], ["O", 0.1435, 0.8384, 0.9626], ["O", 0.352, 0.9743, 0.787], ["O", 0.9502, 0.6345, 0.8393], ["Y", 0.1785, 0.9829, 0.6806], ["O", 0.1351, 0.5191, 0.903], ["O", 0.4111, 0.4633, 0.9044], ["O", 0.2432, 0.627, 0.837], ["O", 0.8265, 0.1866, 0.6468], ["O", 0.0628, 0.4831, 0.7829], ["O", 0.2998, 0.8419, 0.8965], ["O", 0.2061, 0.3843, 0.7112], ["O", 0.6976, 0.3593, 0.647], ["Y", 0.1596, 0.0172, 0.7797], ["O", 0.3313, 0.1685, 0.963], ["O", 0.426, 0.5074, 0.7647], ["Y", 0.851, 0.0505, 0.7464], ["O", 0.9734, 0.7893, 0.7001], ["O", 0.3824, 0.9435, 0.6908], ["O", 0.9986, 0.9956, 0.6482], ["Y", 0.5417, 0.6799, 0.9301], ["O", 0.7318, 0.2457, 0.7812], ["Ti", 0.6544, 0.1294, 0.9361], ["O", 0.6497, 0.6828, 0.8256], ["O", 0.3616, 0.6799, 0.9621], ["Ti", 0.8029, 0.8723, 0.8172], ["O", 0.8755, 0.2702, 0.7268], ["O", 0.6443, 0.3879, 0.8386], ["O", 0.821, 0.6773, 0.6465], ["O", 0.0872, 0.196, 0.7647], ["O", 0.2539, 0.0694, 0.7321], ["Y", 0.5313, 0.4458, 0.8024], ["Y", 0.4136, 0.9861, 0.738], ["Y", 0.9453, 0.6066, 0.6741], ["O", 0.8346, 0.6548, 0.9637], ["O", 0.463, 0.7782, 0.8004], ["Y", 0.8351, 0.4904, 0.9322], ["O", 0.3303, 0.2498, 0.7906], ["O", 0.635, 0.9817, 0.9105], ["O", 0.0005, 0.0306, 0.9637], ["O", 0.502, 0.7997, 0.8668], ["O", 0.812, 0.1616, 0.964], ["O", 0.7337, 0.4905, 0.7738], ["Y", 0.8715, 0.7037, 0.7473], ["O", 0.1351, 0.806, 0.6471], ["O", 0.3282, 0.1469, 0.6485], ["Y", 0.0135, 0.2925, 0.937], ["O", 0.6771, 0.4369, 0.8958], ["O", 0.8235, 0.2994, 0.8533], ["Y", 0.7785, 0.6487, 0.8677], ["O", 0.9766, 0.6903, 0.9055], ["Y", 0.0971, 0.506, 0.731], ["Y", 0.2186, 0.7275, 0.7915], ["O", 0.882, 0.5173, 0.7238], ["Ti", 0.4452, 0.682, 0.8345], ["Y", 0.3198, 0.5155, 0.6712], ["Ti", 0.6623, 0.2838, 0.8708], ["Y", 0.5089, 0.7292, 0.7472], ["O", 0.5424, 0.0809, 0.8524], ["Y", 0.1792, 0.3635, 0.8004], ["O", 0.5174, 0.5054, 0.9624], ["O", 0.4832, 0.4995, 0.6467], ["Y", 0.8063, 0.8534, 0.6817], ["O", 0.7598, 0.0146, 0.8203], ["O", 0.9029, 0.9074, 0.8505], ["O", 0.8094, 0.2819, 0.9135], ["O", 0.733, 0.7947, 0.7308], ["O", 0.9593, 0.0567, 0.705], ["O", 0.0668, 0.7825, 0.7724], ["O", 0.6585, 0.9926, 0.6918], ["Y", 0.6204, 0.1721, 0.6756], ["O", 0.1917, 0.351, 0.9643], ["Y", 0.5766, 0.0358, 0.803], ["Y", 0.1143, 0.6651, 0.871], ["O", 0.0124, 0.5012, 0.9617], ["Y", 0.2262, 0.404, 0.8766], ["Y", 0.9279, 0.846, 0.936], ["O", 0.5111, 0.0111, 0.9633], ["Y", 0.8857, 0.1221, 0.8642], ["O", 0.6563, 0.3204, 0.9613], ["O", 0.3759, 0.4793, 0.8333], ["O", 0.5142, 0.0029, 0.6425], ["O", 0.2891, 0.7222, 0.7459], ["O", 0.6449, 0.8317, 0.6461], ["O", 0.6056, 0.9696, 0.7563], ["Ti", 0.4929, 0.858, 0.6738], ["O", 0.0692, 0.2702, 0.8393], ["O", 0.5875, 0.2328, 0.7234], ["O", 0.1542, 0.3264, 0.6453], ["O", 0.3466, 0.6991, 0.6443], ["Y", 0.8571, 0.4374, 0.8117], ["O", 0.5262, 0.15, 0.9058], ["Y", 0.2023, 0.7047, 0.9384], ["O", 0.0726, 0.5, 0.6816], ["O", 0.4569, 0.7055, 0.6988], ["O", 0.0538, 0.2047, 0.8979]]}, "structure_after_r2scan": {"lattice_angstrom": [[9.228, 5.328, 0.0], [-9.228, 5.328, 0.0], [0.0, 0.0, 44.955]], "sites_fractional": [["Si", 0.0006, 0.4987, 0.6009], ["Si", 0.1568, 0.8264, 0.6108], ["Si", 0.999, 0.9987, 0.612], ["Si", 0.1653, 0.3304, 0.6099], ["Si", 0.3358, 0.6718, 0.6086], ["Si", 0.3351, 0.1634, 0.6129], ["Si", 0.4968, 0.499, 0.6121], ["Si", 0.662, 0.8348, 0.6107], ["Si", 0.4984, 0.9991, 0.6068], ["Si", 0.6706, 0.3376, 0.611], ["Si", 0.8284, 0.6723, 0.6106], ["Si", 0.8274, 0.1653, 0.6106], ["C", 0.1664, 0.6668, 0.595], ["C", 0.3272, 0.9952, 0.5965], ["C", 0.1679, 0.1649, 0.5974], ["C", 0.3308, 0.5, 0.5963], ["C", 0.5, 0.8342, 0.594], ["C", 0.5004, 0.3329, 0.5977], ["C", 0.6617, 0.6667, 0.5965], ["C", 0.8325, 0.0004, 0.5971], ["C", 0.6658, 0.1699, 0.5952], ["C", 0.8346, 0.5046, 0.5963], ["C", 0.9965, 0.8334, 0.5959], ["C", 0.9977, 0.3301, 0.5954], ["Si", 0.1674, 0.6675, 0.5526], ["Si", 0.3312, 0.9994, 0.5542], ["Si", 0.1676, 0.1659, 0.5547], ["Si", 0.3336, 0.4999, 0.5542], ["Si", 0.5008, 0.833, 0.553], ["Si", 0.4993, 0.3324, 0.5548], ["Si", 0.6656, 0.6672, 0.5543], ["Si", 0.8329, 0.9995, 0.5546], ["Si", 0.6663, 0.1672, 0.5536], ["Si", 0.8329, 0.501, 0.5529], ["Si", 0.9993, 0.8342, 0.5541], ["Si", 0.9997, 0.3319, 0.5528], ["C", 0.1667, 0.5, 0.5397], ["C", 0.3333, 0.8333, 0.5397], ["C", 0.1667, 1.0, 0.5397], ["C", 0.3333, 0.3333, 0.5397], ["C", 0.5, 0.6667, 0.5397], ["C", 0.5, 0.1667, 0.5397], ["C", 0.6667, 0.5, 0.5397], ["C", 0.8333, 0.8333, 0.5397], ["C", 0.6667, 1.0, 0.5397], ["C", 0.8333, 0.3333, 0.5397], ["C", 0.0, 0.6667, 0.5397], ["C", 0.0, 0.1667, 0.5397], ["Si", 0.1667, 0.5, 0.4976], ["Si", 0.3333, 0.8333, 0.4976], ["Si", 0.1667, 1.0, 0.4976], ["Si", 0.3333, 0.3333, 0.4976], ["Si", 0.5, 0.6667, 0.4976], ["Si", 0.5, 0.1667, 0.4976], ["Si", 0.6667, 0.5, 0.4976], ["Si", 0.8333, 0.8333, 0.4976], ["Si", 0.6667, 1.0, 0.4976], ["Si", 0.8333, 0.3333, 0.4976], ["Si", 0.0, 0.6667, 0.4976], ["Si", 0.0, 0.1667, 0.4976], ["C", 0.1667, 0.6667, 0.4835], ["C", 0.3333, 0.0, 0.4835], ["C", 0.1667, 0.1667, 0.4835], ["C", 0.3333, 0.5, 0.4835], ["C", 0.5, 0.8333, 0.4835], ["C", 0.5, 0.3333, 0.4835], ["C", 0.6667, 0.6667, 0.4835], ["C", 0.8333, 0.0, 0.4835], ["C", 0.6667, 0.1667, 0.4835], ["C", 0.8333, 0.5, 0.4835], ["C", 0.0, 0.8333, 0.4835], ["C", 0.0, 0.3333, 0.4835], ["Si", 0.1667, 0.6667, 0.4416], ["Si", 0.3333, 0.0, 0.4416], ["Si", 0.1667, 0.1667, 0.4416], ["Si", 0.3333, 0.5, 0.4416], ["Si", 0.5, 0.8333, 0.4416], ["Si", 0.5, 0.3333, 0.4416], ["Si", 0.6667, 0.6667, 0.4416], ["Si", 0.8333, 0.0, 0.4416], ["Si", 0.6667, 0.1667, 0.4416], ["Si", 0.8333, 0.5, 0.4416], ["Si", 0.0, 0.8333, 0.4416], ["Si", 0.0, 0.3333, 0.4416], ["C", 1.0, 0.5, 0.4277], ["C", 0.1667, 0.8333, 0.4277], ["C", 0.0, 0.0, 0.4277], ["C", 0.1667, 0.3333, 0.4277], ["C", 0.3333, 0.6667, 0.4277], ["C", 0.3333, 0.1667, 0.4277], ["C", 0.5, 0.5, 0.4277], ["C", 0.6667, 0.8333, 0.4277], ["C", 0.5, 1.0, 0.4277], ["C", 0.6667, 0.3333, 0.4277], ["C", 0.8333, 0.6667, 0.4277], ["C", 0.8333, 0.1667, 0.4277], ["Si", 1.0, 0.5, 0.3856], ["Si", 0.1667, 0.8333, 0.3856], ["Si", 0.0, 0.0, 0.3856], ["Si", 0.1667, 0.3333, 0.3856], ["Si", 0.3333, 0.6667, 0.3856], ["Si", 0.3333, 0.1667, 0.3856], ["Si", 0.5, 0.5, 0.3856], ["Si", 0.6667, 0.8333, 0.3856], ["Si", 0.5, 1.0, 0.3856], ["Si", 0.6667, 0.3333, 0.3856], ["Si", 0.8333, 0.6667, 0.3856], ["Si", 0.8333, 0.1667, 0.3856], ["C", 0.1667, 0.6667, 0.3715], ["C", 0.3333, 0.0, 0.3715], ["C", 0.1667, 0.1667, 0.3715], ["C", 0.3333, 0.5, 0.3715], ["C", 0.5, 0.8333, 0.3715], ["C", 0.5, 0.3333, 0.3715], ["C", 0.6667, 0.6667, 0.3715], ["C", 0.8333, 0.0, 0.3715], ["C", 0.6667, 0.1667, 0.3715], ["C", 0.8333, 0.5, 0.3715], ["C", 0.0, 0.8333, 0.3715], ["C", 0.0, 0.3333, 0.3715], ["H", 0.1667, 0.6667, 0.3477], ["H", 0.3333, 0.0, 0.3477], ["H", 0.1667, 0.1667, 0.3477], ["H", 0.3333, 0.5, 0.3477], ["H", 0.5, 0.8333, 0.3477], ["H", 0.5, 0.3333, 0.3477], ["H", 0.6667, 0.6667, 0.3477], ["H", 0.8333, 0.0, 0.3477], ["H", 0.6667, 0.1667, 0.3477], ["H", 0.8333, 0.5, 0.3477], ["H", 0.0, 0.8333, 0.3477], ["H", 0.0, 0.3333, 0.3477], ["Si", 0.003, 0.4977, 0.9995], ["Si", 0.1628, 0.836, 0.9992], ["Si", 0.0014, 0.0073, 0.9996], ["Si", 0.1736, 0.3351, 0.9999], ["Si", 0.3422, 0.6683, 0.9993], ["Si", 0.3312, 0.1648, 0.9991], ["Si", 0.5043, 0.5002, 0.9994], ["Si", 0.6726, 0.8328, 0.9995], ["Si", 0.4992, 0.9987, 0.0007], ["Si", 0.6622, 0.3279, 0.9995], ["Si", 0.8331, 0.6643, 0.0005], ["Si", 0.8288, 0.163, 0.0008], ["C", 0.1698, 0.6679, 0.012], ["C", 0.3319, 0.9983, 0.0134], ["C", 0.1688, 0.1679, 0.0144], ["C", 0.3384, 0.5021, 0.0138], ["C", 0.5043, 0.8343, 0.0136], ["C", 0.4998, 0.332, 0.0135], ["C", 0.6684, 0.6651, 0.0143], ["C", 0.8335, 0.0009, 0.0143], ["C", 0.6648, 0.1657, 0.0145], ["C", 0.8338, 0.4961, 0.0128], ["C", 0.998, 0.835, 0.0136], ["C", 0.0007, 0.3312, 0.0131], ["Si", 0.1675, 0.667, 0.0552], ["Si", 0.3327, 0.9996, 0.0556], ["Si", 0.167, 0.1668, 0.0559], ["Si", 0.3346, 0.5005, 0.0557], ["Si", 0.5009, 0.8333, 0.0557], ["Si", 0.4998, 0.3331, 0.0556], ["Si", 0.6668, 0.6663, 0.0559], ["Si", 0.8332, 1.0, 0.056], ["Si", 0.6661, 0.1666, 0.0562], ["Si", 0.833, 0.4988, 0.0556], ["Si", 0.9995, 0.834, 0.0557], ["Si", 1.0, 0.3327, 0.0556], ["C", 0.1667, 0.5, 0.0699], ["C", 0.3333, 0.8333, 0.0699], ["C", 0.1667, 1.0, 0.0699], ["C", 0.3333, 0.3333, 0.0699], ["C", 0.5, 0.6667, 0.0699], ["C", 0.5, 0.1667, 0.0699], ["C", 0.6667, 0.5, 0.0699], ["C", 0.8333, 0.8333, 0.0699], ["C", 0.6667, 1.0, 0.0699], ["C", 0.8333, 0.3333, 0.0699], ["C", 0.0, 0.6667, 0.0699], ["C", 0.0, 0.1667, 0.0699], ["Si", 0.1667, 0.5, 0.112], ["Si", 0.3333, 0.8333, 0.112], ["Si", 0.1667, 1.0, 0.112], ["Si", 0.3333, 0.3333, 0.112], ["Si", 0.5, 0.6667, 0.112], ["Si", 0.5, 0.1667, 0.112], ["Si", 0.6667, 0.5, 0.112], ["Si", 0.8333, 0.8333, 0.112], ["Si", 0.6667, 1.0, 0.112], ["Si", 0.8333, 0.3333, 0.112], ["Si", 0.0, 0.6667, 0.112], ["Si", 0.0, 0.1667, 0.112], ["C", 0.1667, 0.6667, 0.126], ["C", 0.3333, 0.0, 0.126], ["C", 0.1667, 0.1667, 0.126], ["C", 0.3333, 0.5, 0.126], ["C", 0.5, 0.8333, 0.126], ["C", 0.5, 0.3333, 0.126], ["C", 0.6667, 0.6667, 0.126], ["C", 0.8333, 0.0, 0.126], ["C", 0.6667, 0.1667, 0.126], ["C", 0.8333, 0.5, 0.126], ["C", 0.0, 0.8333, 0.126], ["C", 0.0, 0.3333, 0.126], ["Si", 0.1667, 0.6667, 0.168], ["Si", 0.3333, 0.0, 0.168], ["Si", 0.1667, 0.1667, 0.168], ["Si", 0.3333, 0.5, 0.168], ["Si", 0.5, 0.8333, 0.168], ["Si", 0.5, 0.3333, 0.168], ["Si", 0.6667, 0.6667, 0.168], ["Si", 0.8333, 0.0, 0.168], ["Si", 0.6667, 0.1667, 0.168], ["Si", 0.8333, 0.5, 0.168], ["Si", 0.0, 0.8333, 0.168], ["Si", 0.0, 0.3333, 0.168], ["C", 1.0, 0.5, 0.1819], ["C", 0.1667, 0.8333, 0.1819], ["C", 0.0, 0.0, 0.1819], ["C", 0.1667, 0.3333, 0.1819], ["C", 0.3333, 0.6667, 0.1819], ["C", 0.3333, 0.1667, 0.1819], ["C", 0.5, 0.5, 0.1819], ["C", 0.6667, 0.8333, 0.1819], ["C", 0.5, 1.0, 0.1819], ["C", 0.6667, 0.3333, 0.1819], ["C", 0.8333, 0.6667, 0.1819], ["C", 0.8333, 0.1667, 0.1819], ["Si", 1.0, 0.5, 0.224], ["Si", 0.1667, 0.8333, 0.224], ["Si", 0.0, 0.0, 0.224], ["Si", 0.1667, 0.3333, 0.224], ["Si", 0.3333, 0.6667, 0.224], ["Si", 0.3333, 0.1667, 0.224], ["Si", 0.5, 0.5, 0.224], ["Si", 0.6667, 0.8333, 0.224], ["Si", 0.5, 1.0, 0.224], ["Si", 0.6667, 0.3333, 0.224], ["Si", 0.8333, 0.6667, 0.224], ["Si", 0.8333, 0.1667, 0.224], ["C", 0.1667, 0.6667, 0.2381], ["C", 0.3333, 0.0, 0.2381], ["C", 0.1667, 0.1667, 0.2381], ["C", 0.3333, 0.5, 0.2381], ["C", 0.5, 0.8333, 0.2381], ["C", 0.5, 0.3333, 0.2381], ["C", 0.6667, 0.6667, 0.2381], ["C", 0.8333, 0.0, 0.2381], ["C", 0.6667, 0.1667, 0.2381], ["C", 0.8333, 0.5, 0.2381], ["C", 0.0, 0.8333, 0.2381], ["C", 0.0, 0.3333, 0.2381], ["H", 0.1667, 0.6667, 0.2619], ["H", 0.3333, 0.0, 0.2619], ["H", 0.1667, 0.1667, 0.2619], ["H", 0.3333, 0.5, 0.2619], ["H", 0.5, 0.8333, 0.2619], ["H", 0.5, 0.3333, 0.2619], ["H", 0.6667, 0.6667, 0.2619], ["H", 0.8333, 0.0, 0.2619], ["H", 0.6667, 0.1667, 0.2619], ["H", 0.8333, 0.5, 0.2619], ["H", 0.0, 0.8333, 0.2619], ["H", 0.0, 0.3333, 0.2619], ["O", 0.9048, 0.8886, 0.7806], ["Y", 0.3026, 0.2805, 0.7404], ["Y", 0.4609, 0.3171, 0.932], ["O", 0.7475, 0.7362, 0.906], ["Y", 0.98, 0.2356, 0.6812], ["Ti", 0.4887, 0.9429, 0.8849], ["O", 0.6849, 0.8251, 0.9637], ["Ti", 0.7478, 0.3224, 0.7448], ["O", 0.1447, 0.8328, 0.9627], ["O", 0.356, 0.9572, 0.7857], ["O", 0.9489, 0.6189, 0.84], ["Y", 0.168, 0.9638, 0.6807], ["O", 0.134, 0.502, 0.9031], ["O", 0.413, 0.459, 0.9043], ["O", 0.2454, 0.6077, 0.8376], ["O", 0.8287, 0.1787, 0.6463], ["O", 0.066, 0.4683, 0.7835], ["O", 0.2999, 0.8273, 0.8952], ["O", 0.2088, 0.3771, 0.7121], ["O", 0.6963, 0.3553, 0.6472], ["Y", 0.1642, 0.0009, 0.7783], ["O", 0.331, 0.1653, 0.9633], ["O", 0.4237, 0.4898, 0.7658], ["Y", 0.8527, 0.0396, 0.7476], ["O", 0.969, 0.773, 0.7002], ["O", 0.3528, 0.9236, 0.69], ["O", 0.0005, 0.9901, 0.6486], ["Y", 0.5456, 0.6796, 0.9305], ["O", 0.7239, 0.2296, 0.7819], ["Ti", 0.6478, 0.1167, 0.9366], ["O", 0.6541, 0.668, 0.8255], ["O", 0.3592, 0.6765, 0.9623], ["Ti", 0.8075, 0.8555, 0.8163], ["O", 0.8773, 0.2606, 0.7299], ["O", 0.6513, 0.3755, 0.8396], ["O", 0.8188, 0.6714, 0.6467], ["O", 0.0918, 0.181, 0.7645], ["O", 0.2511, 0.0527, 0.7314], ["Y", 0.5336, 0.4243, 0.8032], ["Y", 0.4217, 0.9686, 0.7361], ["Y", 0.9355, 0.5874, 0.6738], ["O", 0.8349, 0.6539, 0.9638], ["O", 0.4627, 0.7597, 0.8003], ["Y", 0.8306, 0.4836, 0.9337], ["O", 0.3351, 0.2307, 0.7898], ["O", 0.6229, 0.9591, 0.9128], ["O", 0.9987, 0.0207, 0.9637], ["O", 0.5072, 0.7868, 0.8662], ["O", 0.8118, 0.1608, 0.9638], ["O", 0.7371, 0.4768, 0.7744], ["Y", 0.8705, 0.6879, 0.7476], ["O", 0.1278, 0.7942, 0.6465], ["O", 0.3436, 0.1468, 0.6497], ["Y", 0.012, 0.2874, 0.9357], ["O", 0.6775, 0.4259, 0.8962], ["O", 0.8349, 0.2891, 0.8538], ["Y", 0.7747, 0.6313, 0.8676], ["O", 0.9852, 0.6784, 0.9069], ["Y", 0.092, 0.4911, 0.7317], ["Y", 0.2219, 0.7116, 0.7913], ["O", 0.8749, 0.5013, 0.7235], ["Ti", 0.4479, 0.665, 0.8345], ["Y", 0.3165, 0.5134, 0.6721], ["Ti", 0.6729, 0.2709, 0.8729], ["Y", 0.5087, 0.7105, 0.7473], ["O", 0.557, 0.0705, 0.8528], ["Y", 0.1875, 0.3515, 0.7996], ["O", 0.5165, 0.5024, 0.9626], ["O", 0.4817, 0.4958, 0.6478], ["Y", 0.8028, 0.8337, 0.6813], ["O", 0.7653, 0.9987, 0.8185], ["O", 0.909, 0.8945, 0.8494], ["O", 0.8019, 0.2727, 0.9126], ["O", 0.7291, 0.7732, 0.7302], ["O", 0.9385, 0.0407, 0.7045], ["O", 0.0676, 0.7625, 0.7724], ["O", 0.6209, 0.0109, 0.6952], ["Y", 0.5575, 0.1696, 0.6742], ["O", 0.1843, 0.3447, 0.9642], ["Y", 0.5774, 0.0182, 0.803], ["Y", 0.112, 0.6456, 0.8712], ["O", 0.0097, 0.4953, 0.9618], ["Y", 0.2288, 0.3914, 0.8763], ["Y", 0.9388, 0.8418, 0.9355], ["O", 0.5086, 0.0071, 0.964], ["Y", 0.8945, 0.1086, 0.8619], ["O", 0.6529, 0.3151, 0.9618], ["O", 0.3812, 0.4627, 0.8333], ["O", 0.509, 0.9994, 0.6425], ["O", 0.2917, 0.7057, 0.7458], ["O", 0.6493, 0.8393, 0.6472], ["O", 0.6088, 0.9501, 0.757], ["Ti", 0.4909, 0.8613, 0.6735], ["O", 0.0795, 0.2523, 0.8382], ["O", 0.5766, 0.2273, 0.7246], ["O", 0.1532, 0.3252, 0.6459], ["O", 0.3419, 0.6936, 0.6445], ["Y", 0.8584, 0.4217, 0.8123], ["O", 0.5259, 0.1361, 0.9056], ["Y", 0.1989, 0.6967, 0.938], ["O", 0.069, 0.4893, 0.6825], ["O", 0.467, 0.7105, 0.6982], ["O", 0.053, 0.1916, 0.8974]]}, "definitions": "The barrier for holes is the channel's valence edge less the insulator's, and that for electrons is the insulator's conduction edge less the channel's. By our own rule, the glass's valence edge passes over one filled level for every 20 anions, which in oxides usually puts it 0.2 to 0.7 eV under the highest, and with nitrogen can put it further. Its conduction edge passes over up to as many empty levels that are spread over fewer than ten atoms.", "run_times": ["r²SCAN and HSE06 on the channel's crystal (8 atoms): 8 s on 16 vCPUs (Intel Xeon).", "melt, quench and vibrations of the glass with PET-MAD, 6 runs (104 atoms): 2,164 to 2,673 s each on 4 vCPUs (AMD EPYC).", "r²SCAN relaxation of the glass in the DFT code, 6 runs (104 atoms): 203 to 1,506 s each on 16 vCPUs (AMD EPYC, Intel Xeon).", "levels of the glass in the DFT code, once with HSE06 and twice with dielectric-dependent PBE0, 6 runs (104 atoms): 273 to 730 s each on 16 vCPUs (AMD EPYC, Intel Xeon).", "melt and quench of the insulator on the channel with PET-MAD, 10 runs (271 atoms): 1,185 to 1,852 s each on 16 vCPUs (AMD EPYC).", "r²SCAN relaxation of the stack in the DFT code, 10 runs (367 atoms): 269 to 738 s each on 16 vCPUs (Intel Xeon)."]}